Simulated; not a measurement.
{"formula": "Cs2TlRuCl6", "space_group": "Fm-3m", "property": "a calculation that gave no result", "of": {"calculation": "a calculation of field gradients", "settings": {"element": "Cl", "spin_orbit": false}}, "method": {"name": "a calculation of field gradients, for the crystal as relaxed in r²SCAN+rVV10", "program": "dft"}, "notes": ["The remaining notes are on the crystal's structure and ground state.", "Without a U, the gap in r²SCAN+rVV10 of a compound with moments on an open d shell can be several times too narrow.", "The magnetic orders were compared without spin–orbit coupling, which is strong on Ru, and can change which is lowest.", "r²SCAN+rVV10 can choose the wrong magnetic order, or give one to a crystal that really has none."], "caution": "The crystal's structure or ground state is in some doubt; see the notes after the results.", "structure": {"cell": {"a": 10.641}, "sites": [["Cs", "8c", 0.25, 0.25, 0.25], ["Tl", "4a", 0, 0, 0], ["Ru", "4b", 0.5, 0.5, 0.5], ["Cl", "24e", 0.2773, 0, 0]], "relaxed_in": "r²SCAN+rVV10", "starting_structure": "a calculated one from the Open Quantum Materials Database"}, "ground_state": {"method": "r²SCAN+rVV10", "program": "dft", "energy_above_hull_meV_per_atom": 18, "magnetic_order": "ferromagnetic", "kind_of_order_is_decided_in_this_method": false}, "notes_on_the_results": {"notes": ["The electrons settled in another state when they were calculated again.", "The remaining notes are on the crystal's structure and ground state.", "The crystal's relaxation began in space group R-3 with 10 atoms in the primitive cell, and ended within 0.03 Å of the higher symmetry of space group Fm-3m.", "The magnetic order is undecided, since the lowest states are too close to rank with confidence. The spins lie 7.5 Å or more apart and hardly couple, so they would be paramagnetic at all but the lowest temperatures."]}, "run_times": {"this_calculation": ["r²SCAN+rVV10 single point with electric field gradients, 3 runs (10 atoms, 324 k-points, spin-polarised): 43 to 61 s each on 16 vCPUs (Intel Xeon), summing to 2.5 min."]}}